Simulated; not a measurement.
{"formula": "Ce2Br5Cl", "space_group": "Pm", "property": "Bader charges", "method": {"name": "r²SCAN+U (U = 1 eV on Ce), with Bader's analysis of the density", "program": "our DFT code", "known_error": "In our tests on over 100 crystals, our DFT code's and VASP's mean charges of an element differed by 0.01 e in the median, and by about 0.3 e at most, in perchlorates, where our DFT code's match a calculation with all the electrons."}, "notes": ["A Bader charge is not an oxidation state: in a salt it's usually smaller, and in an alloy it also counts how the atoms share the space.", "Our own script averages the atoms' charges, and gives any maximum of the density on a bond between two like atoms of a non-metal or metalloid to those atoms.", "The remaining notes are on the crystal's structure and ground state.", "In our tests on UO₂, CeO₂ and CeF₃, the gap in r²SCAN+U was about 1 to 3 eV too narrow (against the measured gaps in Chen and Kaltsoyannis, J. Phys. Chem. C 126, 11426, 2022; Lukens et al., Chemical Science, 2023; and Itoh et al., Journal of Luminescence, 2009).", "r²SCAN+U can choose the wrong magnetic order, or give one to a crystal that really has none."], "caution": "The crystal's structure or ground state is in some doubt; see the notes after the results.", "structure": {"cell": {"a": 7.901, "b": 4.404, "c": 7.986, "beta": 118.58}, "sites": [["Ce", "1a", 0, 0, 0], ["Ce", "1b", 0.3296, 0.5, 0.6681], ["Br", "1a", 0.0481, 0, 0.4318], ["Br", "1a", 0.3682, 0, 0.9494], ["Br", "1a", 0.5856, 0, 0.6341], ["Br", "1b", 0.2788, 0.5, 0.2518], ["Br", "1b", 0.7525, 0.5, 0.037], ["Cl", "1b", 0.9864, 0.5, 0.7518]], "relaxed_in": "r²SCAN+U (U = 1 eV on Ce)", "starting_structure": "a calculated one from the Open Quantum Materials Database"}, "values": {"mean_charges_e": {"Ce": 2.04, "Br": -0.67, "Cl": -0.73}, "mean_basin_volumes_Å3": {"Ce": 20.0, "Br": 33.2, "Cl": 28.0}}, "ground_state": {"method": "r²SCAN+U", "program": "our DFT code", "energy_above_hull_meV_per_atom": 4, "magnetic_order": "ferromagnetic", "kind_of_order_is_decided_in_this_method": false}, "notes_on_the_results": {"notes": ["The basins leave out 4% of the cell, where the density is under 0.001 electrons per bohr³.", "The remaining notes are on the crystal's structure and ground state.", "The magnetic order is undecided, since the lowest states are too close to rank with confidence.", "The gap depends on the order: in r²SCAN+U and on the same k-points, another state, with opposed spins and no net moment, has a gap that is 0.08 eV wider."]}, "run_times": {"this_property": ["Our DFT code, r²SCAN+U single point with Bader charges (8 atoms, 200 k-points, spin-polarised): 63 s on 16 vCPUs (AMD EPYC)."]}}